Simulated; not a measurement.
{"formula": "Pd8Sn2As", "space_group": "P4/mmm", "property": "optical response and colour of a metal", "method": {"name": "r²SCAN", "program": "dft", "known_error": "In our tests on 21 metals, its reflectance near 633 nm missed the measured one by 4 percentage points in the median, but by 19 to 28 in copper, TiN and AuAl₂, and in an earlier test by 38 in VN."}, "notes": ["The spectrum is that of independent particles, without local fields or spin–orbit coupling. The free electrons' damping isn't calculated, but taken as 0.1 eV. The transitions between bands are smeared by 0.1 eV, and their lifetimes, which would smooth peaks and dips, are left out.", "A reflectance is a flat surface's at normal incidence, and the colour is that of its mirror reflection in daylight. They and ε are means over polarisations. The film is free-standing and has that mean ε, and the sunlight is AM1.5G. The sphere is far smaller than the wavelength, and a value for a range is a mean over photon energy.", "The lowest plasmon is taken as the first energy at which ε₁ rises through zero with an ε₂ under 2, or under 5 if that zero is sharp."], "values": {"unscreened_plasma_energy_of_free_electrons_eV": 3.21, "least_unscreened_plasma_energy_over_polarisations_eV": 3.1, "polarisation_of_plasmon_and_onset": "none, as they are those of the mean ε", "lowest_plasmon_eV": null, "interband_onset_eV": null, "reflectance_percent": {"450 nm": 59, "550 nm": 64, "633 nm": 65, "650 nm": 65}, "permittivity_at_633_nm": {"ε1": -7.8, "ε2": 27}, "interband_ε2": {"0.5 eV": 37, "0.75 eV": 39, "1 eV": 59, "1.25 eV": 49, "1.5 eV": 39, "2 eV": 27, "3 eV": 10, "5 eV": 6.2}, "plasmonic_quality_−ε1/ε2_at_633_nm": 0.28, "colour_CIELAB": {"L*": 84, "a*": 0, "b*": 4, "C*": 4}, "sunlight_absorbed_by_an_opaque_piece_percent": 37, "daylight_through_a_10_nm_film_percent": 20, "width_of_hyperbolic_range_eV": 0.0, "absorption_of_a_small_sphere_in_water_um2_per_um3": {"400 to 700 nm": 16, "700 to 1350 nm": 3.4}, "mean_interband_ε2_from_800_to_2500_nm": 46}, "structure": {"cell": {"a": 4.021, "c": 10.98}, "sites": [["Pd", "2e", 0, 0.5, 0.5], ["Pd", "2g", 0, 0, 0.3192], ["Pd", "4i", 0, 0.5, 0.1364], ["Sn", "2h", 0.5, 0.5, 0.3196], ["As", "1a", 0, 0, 0]], "relaxed_in": "r²SCAN", "starting_structure": "a calculated one, made by putting other elements into a structure from the Materials Project or the Crystallography Open Database and relaxing it with the learned potential PET-OMat"}, "ground_state": {"method": "r²SCAN", "program": "dft", "energy_above_hull_meV_per_atom": 0, "magnetic_order": "none"}, "notes_on_the_results": {"notes": ["The free electrons' plasma energy is 3.21 eV (3.3 across c and 3.1 along c). The mean ε₁ first rises through zero at 0.42 eV, but with an ε₂ of 48 that is too damped to count as a plasmon. The mean ε has no plasmon up to 24 eV.", "Up to 8 eV, the mean ε₂ of the transitions between bands has a local peak of 59 at 1.0 eV. It is already over 1 at 0.3 eV, the lowest energy that is looked at, so no onset is given.", "At 633 nm, by axis, ε is −12 + 25i across c and 0.63 + 33i along c. Depending on the polarisation, it reflects 67% across c and 61% along c, a contrast of 6 points.", "The absorption of a small sphere of it in water has no strong, clear peak between 0.5 and 5 eV, but rises to 66 μm² per μm³ by 5 eV. The sphere's plasmon needs ε₁ near −3.5 and a small ε₂.", "From 7.74 eV to 7.96 eV, ε₁ is negative for one polarisation and positive for another, and that is the widest of several such stretches. But to count as hyperbolic it has to be larger in size than ε₂ in both, and no such range is 0.05 eV wide. Within that stretch it comes nearest at 7.88 eV, where ε is 0.15 + 3.7i across c and −0.16 + 3.4i along c."]}, "run_times": {"this_property": ["r²SCAN single point with independent-particle optics (11 atoms, 324 k-points, 162-point k-mesh for the optics, 191 bands, k·p interpolation between the k-points): 2.0 min on 4 vCPUs (AMD EPYC)."]}}